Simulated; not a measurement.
{"formula": "Sc4RhZn", "space_group": "F-43m", "property": "orbital make-up of the electronic states", "method": {"name": "r²SCAN, with Löwdin's projections of the states", "program": "our DFT code", "known_error": "In our tests on 61 crystals, our DFT code and VASP agreed within 0.05 eV on a centre and 1 point on a share nine times in ten, but another choice of orbitals often changes a share by 10 to 60% of itself, and typically moves a centre by 0.1 eV, or by 0.3 for an early metal's d and 0.7 for a metal's p."}, "notes": ["Our DFT code projects the states on free atoms' orbitals, made orthogonal by Löwdin's method, and our own script averages over energy, so counts and shares are approximate.", "A shell's centre is the mean energy of the middle 80% of its filled states, over all its element's atoms, and its marks are the means around their 10% and 90% points. Its count includes its share of the bonds, so a formally empty shell has one too.", "In our tests against measurement (in arXiv:1505.05245 and arXiv:2007.11150), r²SCAN put the d states of Zn and Cd 1.6 to 3.2 eV too high.", "Energies are from the Fermi level, and states are counted down to −12 eV, or −17 for Sc 3d and Zn 3d. A shell may have gaps between its marks, so its centre is a mean and needn't be a level. Weight in a distant band can pull a mark far out, and the centre too.", "Densities of states are of both spins, and are converged to about 5%, except beside narrow peaks and in dips. Those at the Fermi level are averaged over about 0.1 eV, so beside a steep edge they take in its tail.", "The rest of the states lies in shells that aren't named, such as most elements' outer s, or in no orbital, as between the atoms. Most metals' empty p shells aren't projected on, so their neighbours' counts and shares take in part of that weight.", "The d shell of Sc is wide enough to take in part of the neighbours' states, so its weight in the filled states and at the Fermi level can be too high."], "structure": {"cell": {"a": 12.462}, "sites": [["Sc", "16e", 0.1105, 0.1105, 0.1105], ["Sc", "24f", 0.3144, 0, 0], ["Sc", "24g", 0.5603, 0.25, 0.25], ["Rh", "16e", 0.8983, 0.8983, 0.8983], ["Zn", "16e", 0.3308, 0.3308, 0.3308]], "relaxed_in": "r²SCAN", "starting_structure": "a calculated one from the Alexandria database"}, "values": {"filled_shells": {"Sc 3d": {"electrons_per_atom": 1.9, "centre_eV": -1.42, "lower_mark_eV": -3.5, "upper_mark_eV": -0.2}, "Rh 4d": {"electrons_per_atom": 8.5, "centre_eV": -2.94, "lower_mark_eV": -3.6, "upper_mark_eV": -1.9}, "Zn 3d": {"electrons_per_atom": 9.9, "centre_eV": -7.1, "lower_mark_eV": -7.3, "upper_mark_eV": -6.9}}, "states_at_the_fermi_level_per_eV_per_atom": 0.95, "mean_states_per_eV_per_atom_in_ranges_from_the_fermi_level": {"−1.5 to 0 eV": 0.72, "−0.3 to 0 eV": 0.74, "0 to 0.3 eV": 0.92, "0 to 1.5 eV": 1.06}, "shares_at_the_fermi_level_percent": {"Sc 3d": 75, "Rh 4d": 3, "the rest": 21}, "states_at_the_fermi_level_per_eV_per_atom_of_its_element": {"Sc 3d": 1.07, "Rh 4d": 0.2, "Zn 3d": 0.017}}, "ground_state": {"method": "r²SCAN", "program": "our DFT code", "energy_above_hull_meV_per_atom": 12, "magnetic_order": "none"}, "notes_on_the_results": {"notes": ["Within 1.5 eV of the Fermi level the density of states, per eV and atom and averaged over about 0.1 eV, is highest (2.44) at the upper end of that range. Within 1.5 eV of the Fermi level it is lowest (0.33) at −1.15 eV."]}, "run_times": {"this_property": ["Our DFT code, r²SCAN single point with density of states (24 atoms, 5×5×5 k-mesh, 9×9×9 k-mesh for the density of states): 54 s on 16 vCPUs (AMD EPYC)."]}}